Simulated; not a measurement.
{"formula": "K2NpSbSe4", "space_group": "P2/m", "property": "Mössbauer parameters", "of": {"nucleus": "237Np"}, "method": {"name": "r²SCAN+rVV10", "program": "dft", "known_error": "In our tests its isomer shifts missed 6 measured ones by 6 mm/s on average, of a range of 92."}, "notes": ["The parameters are for atoms at rest. They are calculated with harder PAW data than usual. Velocities are for the γ ray of 59.54 keV. The coupling is eQVzz, for the ground level's tabulated quadrupole moment Q of +3886 mb (Stone, IAEA, INDC(NDS)-0833, 2021).", "The isomer shift is against NpAl₂, from the density at the nucleus by a straight line that is fitted to the measured shifts of 6 sites. So few sites, of which only one is in a metal, make the known error itself unsure. The one of Np(VI) was missed by 16 mm/s when it was left out of the fit. We haven't compared this nucleus's calculated couplings with measured ones.", "Spin–orbit coupling is left out, which can move the gradients at and beside Np and Sb. In our tests it moved some heavy elements' by next to nothing, and Bi's in Bi₂Se₃ by over half.", "The gradients are those of the magnetic state, whose order, uneven filling of the orbitals or slight distortion can give a site a gradient or an asymmetry that the structure's symmetry forbids.", "The remaining notes are on the crystal's structure and ground state.", "A partly filled 5f shell has several states in r²SCAN, and a calculation can end in one that is up to 0.1 eV per atom above the lowest, with another gap and another ranking of the magnetic orders.", "The ground state's moments on neptunium are the spins alone, without the orbital moments that spin–orbit coupling brings. The real moments on neptunium, and their order, may be quite different, or they may vanish.", "r²SCAN puts the filled 5f levels of neptunium too high and the empty ones too low, so the real gap may be much wider than r²SCAN's.", "The ground state leaves out spin–orbit coupling, which may narrow its gap.", "r²SCAN+rVV10 can choose the wrong magnetic order, or give one to a crystal that really has none."], "caution": "The crystal's structure or ground state is in some doubt; see the notes after the results.", "structure": {"cell": {"a": 7.396, "b": 4.245, "c": 7.936, "beta": 107.95}, "sites": [["K", "1a", 0, 0, 0], ["K", "1e", 0.5, 0.5, 0], ["Np", "1f", 0, 0.5, 0.5], ["Sb", "1g", 0.5, 0, 0.5], ["Se", "2m", 0.2414, 0, 0.711], ["Se", "2n", 0.2668, 0.5, 0.2891]], "relaxed_in": "r²SCAN+rVV10", "starting_structure": "a calculated one from the Alexandria database"}, "values": {"sites": {"Np": {"isomer_shift_mm_per_s": 23, "quadrupole_coupling_mm_per_s": null}}}, "ground_state": {"method": "r²SCAN+rVV10", "program": "dft", "energy_above_hull_meV_per_atom": 13, "magnetic_order": "ferromagnetic", "kind_of_order_is_decided_in_this_method": false}, "notes_on_the_results": {"notes": ["At Np the calculation gives a quadrupole coupling eQVzz of +22.70 mm/s, from Vzz = +11.6 along c and η = 0.30, with Vzz in 10²¹ V/m².", "No quadrupole coupling is given as a value, since the f shell may be partly filled, and this calculation can't be relied on for which of its orbitals are filled.", "No hyperfine field is given, since at Np it usually comes mostly from the 5f electrons' orbital moment, which needs spin–orbit coupling.", "The remaining notes are on the crystal's structure and ground state.", "The magnetic order is undecided, since the states that were compared may fill their orbitals differently."]}, "run_times": {"this_property": ["r²SCAN+rVV10 single point with electric field gradients (8 atoms, 168 k-points, spin-polarised, 800 eV cutoff): 10 min on 16 vCPUs (Intel Xeon)."]}}